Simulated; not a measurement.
{"formula": "Zn3Al4Cr2O12", "space_group": "C2/m", "property": "band gap", "method": {"name": "HSE06, without phonons or spin–orbit coupling", "program": "dft", "known_error": "In our tests on 44 magnetic insulators of 3d metals, HSE06 missed the measured gap, mostly an edge of absorption, by 0.7 eV on average, and was usually too wide."}, "notes": ["Whether the gap is direct is left open, since the calculated cell is nearly 3 copies of a smaller one, whose bands it folds together.", "Excitations within a partly filled d shell can absorb light far below this gap.", "The remaining notes are on the crystal's structure and ground state.", "r²SCAN+U can choose the wrong magnetic order, or give one to a crystal that really has none."], "values": {"band_gap_eV": 5.18, "gap_type": null, "least_direct_gap_eV": null, "sizes_of_the_largest_moments_within_atomic_spheres_μB": {"Cr": 2.47}}, "structure": {"cell": {"a": 19.147, "b": 5.739, "c": 8.178, "beta": 114.7}, "sites": [["Zn", "4i", 0.0836, 0, 0.7117], ["Zn", "4i", 0.2488, 0, 0.6237], ["Zn", "4i", 0.4167, 0, 0.0422], ["Al", "4e", 0.25, 0.25, 0], ["Al", "4i", 0.1669, 0, 0.1654], ["Al", "8j", 0.0846, 0.2493, 0.3321], ["Cr", "2a", 0, 0, 0], ["Cr", "2d", 0, 0.5, 0.5], ["Cr", "4i", 0.3328, 0, 0.3338], ["O", "4i", 0.0114, 0, 0.2527], ["O", "4i", 0.1584, 0, 0.3916], ["O", "4i", 0.176, 0, 0.9396], ["O", "4i", 0.3226, 0, 0.0816], ["O", "4i", 0.3434, 0, 0.5864], ["O", "4i", 0.4891, 0, 0.7328], ["O", "8j", 0.0838, 0.2668, 0.5636], ["O", "8j", 0.0865, 0.2248, 0.1015], ["O", "8j", 0.247, 0.2262, 0.2296]], "relaxed_in": "r²SCAN+U (U = 1 eV on Cr)", "starting_structure": "a calculated one from the Materials Project"}, "ground_state": {"method": "r²SCAN+U", "program": "dft", "energy_above_hull_meV_per_atom": 2, "band_gap_eV": 3.69, "magnetic_order": "ferrimagnetic"}, "notes_on_the_results": {"notes": ["The remaining notes are on the crystal's structure and ground state.", "Its opposed Cr moments are equal, as in an antiferromagnet, and it counts as ferrimagnetic only because no symmetry relates their sites."]}, "run_times": {"this_property": ["HSE06 single point with band energies (42 atoms, 16 k-points, bands at 6 k-points, spin-polarised): 88 s on 16 vCPUs (AMD EPYC)."]}}